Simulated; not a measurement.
{"formula": "Rb3GeS3", "space_group": "C2/m", "property": "refractive index and optical absorption", "method": {"name": "r²SCAN+rVV10 by independent particles, moved to HSE06's gap, without excitons, local fields, phonons or spin–orbit coupling", "program": "dft", "known_error": "In our tests on 54 crystals with direct gaps over 1.2 eV, it missed the refractive index measured below the gap by 3% on average, while Abbe numbers were about a quarter too high, and absorption near the edge was often only half the measured."}, "notes": ["The onsets share the error of HSE06's gap. In our tests on 150 semiconductors to which it gave 1 to 4 eV, HSE06 missed the measured gap by 0.3 eV on average, and was up to about 1 eV too narrow in ionic ones.", "Coordinates of k are in the reciprocal axes of the conventional cell.", "The remaining notes are on the crystal's structure and ground state.", "The gap in r²SCAN+rVV10 is typically 20 to 30% too narrow, by our tests."], "values": {"refractive_index_at_long_wavelengths": 1.97, "electronic_permittivity": 3.88, "refractive_index_at_589_nm": 2.05, "birefringence_at_long_wavelengths": 0.023, "birefringence_at_589_nm": 0.006, "abbe_number": 15, "onset_of_direct_absorption_at_1_per_μm_eV": 3.41, "onset_above_band_gap_eV": 0.07, "onset_of_direct_absorption_at_10_per_μm_eV": 3.65, "direct_absorption_at_589_nm_per_μm": 0, "efficiency_of_an_ideal_solar_cell_0.5_μm_thick_by_direct_absorption_percent": 1.6}, "structure": {"cell": {"a": 8.951, "b": 12.736, "c": 8.339, "beta": 115.68}, "sites": [["Rb", "4e", 0.25, 0.25, 0], ["Rb", "4h", 0, 0.1684, 0.5], ["Rb", "4i", 0.2788, 0, 0.3152], ["Ge", "4i", 0.3842, 0, 0.8473], ["S", "4i", 0.1398, 0, 0.8606], ["S", "8j", 0.0953, 0.3568, 0.2957]], "relaxed_in": "r²SCAN+rVV10", "starting_structure": "a calculated one, made by putting other elements into a structure from the Materials Project or the Crystallography Open Database and relaxing it with the learned potential PET-OMat"}, "ground_state": {"method": "r²SCAN+rVV10", "program": "dft", "energy_above_hull_meV_per_atom": 0, "magnetic_order": "none"}, "notes_on_the_results": {"notes": ["Every transition is moved up by 0.61 eV, which makes the least direct gap 3.41 eV, as in HSE06. The band gap in HSE06 is 3.35 eV, and without phonons nothing is absorbed between the two.", "The transition across r²SCAN+rVV10's least direct gap, at a point near k = (0.31, 0, 0.3), is allowed: its Kane energy 2|p|²/m is 1.67 eV, as a mean over polarisations.", "Some polarisation reaches 1 per μm at 3.41 eV, and at 3.97 eV all of them do, a spread of 0.56 eV. The first polarisation lies at 41° from c and the last at 22° from a, 83° apart.", "Up to 10 eV, the mean ε₂, smoothed by 0.1 eV, has peaks of 1.9 at 3.9 eV, 6.2 at 6.4 eV and 5.5 at 7.8 eV."]}, "run_times": {"this_property": ["HSE06 single point with band energies (14 atoms, 3×3×3 k-mesh, bands at 8 k-points): 29 s on 16 vCPUs (Intel Xeon).", "r²SCAN+rVV10 single point with independent-particle optics (14 atoms, 45 k-points, 134 bands, k·p interpolation between the k-points): 99 s on 4 vCPUs (Intel Xeon).", "r²SCAN+rVV10 single point with independent-particle optics (14 atoms, 45 k-points, 1 k-point for the optics, 32 empty bands): 48 s on 4 vCPUs (Intel Xeon).", "Together these used 18 vCPU-minutes."]}}